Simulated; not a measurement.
{"formula": "Ca3B2N4", "space_group": "Pnnm", "property": "point defect", "of": {"defect": "interstitial Ca"}, "method": {"name": "r²SCAN supercell at one k-point, searched from several starting structures in PBEsol, relaxed in VASP, given its energies by single points in our DFT code, corrected for its size, and set against HSE06's band edges", "program": "VASP 6.6.1 for the supercells' structures, with our DFT code for their energies, our DFT code for the band edges and the permittivity, and pydefect 0.10.1 for the correction", "known_error": "This sort of defect wasn't checked systematically, but donors' levels deeper than 0.1 eV were 0.4 eV from measured ones on average, and anion vacancies' 0.6 eV; formation energies were 0.5 eV off for Schottky and Frenkel pairs, nearly all in halides, and a like calculation of neutral oxygen vacancies was 0.8 eV off. All those tests but the oxygen vacancies' had VASP's energies for the supercells, and not our DFT code's. The cells weren't relaxed again in our DFT code, which would usually change the energies only slightly."}, "notes": ["Charges from +2 to 0 were calculated, in a supercell of 108 atoms whose images lie 12.6 Å apart. There, at one mean-value k-point, away from Γ, VASP relaxed six defect structures with PBEsol, and then, with r²SCAN, the best at each charge that the defect held. A relaxation stops, often at its first step in the second functional, once it is predicted to gain under 4 meV more in the first or 8 meV in the second, and that gain is counted. One that runs out of steps may have up to 50 meV left. The size correction (after Kumagai and Oba) uses a static permittivity of 13.5 to 14.4 by axis.", "Only its likeliest places were calculated, so a lower one may have been missed. Only the nearest neighbours are listed, so longer bonds may be left out. HSE06 often makes so wide a gap too narrow, by a few tenths of an eV or, in the widest, by over 2 eV, so levels may lie further from one edge or both than is given, and one just inside the true gap may be missed. The edges' error also passes into the formation energies of charged states, and of those with a shallow or localised carrier.", "The remaining notes are on the crystal's structure and ground state.", "The gap in r²SCAN is typically 20 to 30% too narrow, by our tests."], "caution": "Some of these results are doubtful; see the notes after them.", "values": {"host_band_gap_eV": 3.57, "stable_charges": [2, 1, 0], "further_charges_may_be_stable": true, "transition_levels": [{"charges": "+2/+1", "above_valence_band_eV": 3.45, "below_conduction_band_eV": 0.12, "kind": "shallow donor"}, {"charges": "+1/0", "above_valence_band_eV": 3.54, "below_conduction_band_eV": 0.03, "kind": "shallow donor"}], "formation_energy_with_fermi_level_at_valence_band_top_eV": {"+2": -6.21, "+1": -2.77, "0": 0.77}, "formation_energy_with_fermi_level_in_mid_gap_eV": -2.65, "growth_for_these_energies": {"favours_the_defect": "most", "chemical_potentials_from_elements_at_0_K_eV": {"Ca": -0.01}, "in_equilibrium_with": ["solid Ca₃BN₃ from the Materials Project", "solid CaB₄ from the Materials Project"]}, "opposite_growth": {"chemical_potentials_from_elements_at_0_K_eV": {"Ca": -1.55}, "in_equilibrium_with": ["N₂ gas at 1000 K and 1 bar", "solid BN from the Materials Project"], "adds_to_formation_energy_eV": 1.54}}, "structure": {"cell": {"a": 7.354, "b": 10.429, "c": 10.191}, "sites": [["Ca", "2a", 0, 0, 0], ["Ca", "2b", 0, 0, 0.5], ["Ca", "2c", 0, 0.5, 0], ["Ca", "4g", 0.2471, 0.2416, 0], ["Ca", "8h", 0.0096, 0.7394, 0.2536], ["B", "4g", 0.259, 0.7399, 0], ["B", "8h", 0.238, 0.0043, 0.2553], ["N", "4g", 0.0773, 0.7457, 0], ["N", "4g", 0.4392, 0.728, 0], ["N", "8h", 0.2067, 0.1031, 0.1762], ["N", "8h", 0.2337, 0.4082, 0.1602]], "relaxed_in": "r²SCAN", "starting_structure": "a calculated one from the Alexandria database"}, "ground_state": {"method": "r²SCAN", "program": "our DFT code", "energy_above_hull_meV_per_atom": 0, "magnetic_order": "none"}, "notes_on_the_results": {"notes": ["Aligned by the mean electrostatic potential, HSE06's valence-band top lies 0.49 eV below r²SCAN's, and its conduction-band bottom 0.17 eV above r²SCAN's, whose gap is 2.90 eV with the supercell's settings. Unless it is said below, a deep level stays put while those edges move, so its depth changes by that edge's shift.", "The formation energies and levels are from single points in our DFT code with r²SCAN, at the same k-point, on the structures that VASP relaxed: the perfect cell's and the defect's at a charge of +2. The elements' energies are our DFT code's too, as the chemical potentials are. The structures, the spins, the orbitals that decide which states count and the band masses are VASP's. So are r²SCAN's own gap and band edges above.", "The level (+2/+1) is shallow: no deeper state of its electron was found by a search that began in PBEsol, and a hydrogen-like model with a calculated band mass of 0.45 free-electron masses binds it by roughly 0.12 eV. The level (+1/0) is shallow: no deeper state of its electron was found by a search that began in PBEsol, and a hydrogen-like model with a calculated band mass of 0.45 free-electron masses binds it by roughly 0.031 eV.", "At a charge of +2, it has 6 N at 2.56 to 2.65 Å.", "From its element at 0 K, whatever else that would form, it costs 0.01 eV less.", "No run was made at a negative charge, since the search stops where PBEsol shows no level of the defect's own for more electrons, so such a state isn't ruled out.", "N₂ is taken as no richer than at 1000 K and 1 bar, and all else is at 0 K. With the Fermi level less than 3.11 eV above the valence-band top its energy is below zero, so it would form until it had pushed the Fermi level back.", "Another form of this crystal is 3 meV per atom lower, so this one may be unstable to a distortion that this supercell can't hold."]}, "run_times": {"this_property": ["Our DFT code, r²SCAN single point (54 atoms, 3×3×3 k-mesh): 15 s on 16 vCPUs (AMD EPYC).", "Our DFT code, HSE06 single point (54 atoms, 3×3×3 k-mesh): 4.8 min on 32 vCPUs (AMD EPYC).", "Our DFT code, r²SCAN single point with band energies (54 atoms, 36 k-points, bands at 4 k-points): 28 s on 16 vCPUs (AMD EPYC).", "Our DFT code, r²SCAN DFPT Γ-point phonons, permittivity and Born charges with their ground state (54 atoms, 24 k-points, further k-points of its own for the field's response): 4.8 min on 16 vCPUs (AMD EPYC).", "pydefect, finite-size charge corrections, 5 runs: 2 to 3 s each on 4 vCPUs (AMD EPYC), summing to 12 s.", "Our DFT code, r²SCAN single point, 2 runs (1 k-point): 51 s (109 atoms, charged cell) and 95 s (108 atoms) on 4 vCPUs (Intel Xeon).", "Its runs, timed or not, include those on the perfect crystal, and any on an element, but not those behind its hull of competing phases."]}}